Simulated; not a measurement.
{"formula": "CsBiGeS4", "space_group": "P2_1/c", "property": "spin–orbit splittings at the band edges", "method": {"name": "r²SCAN with spin–orbit coupling", "program": "dft", "known_error": "In our tests on 11 semiconductors with no atom heavier than tellurium, r²SCAN's split-off energies were typically 5% under the measured ones (in Carrier and Wei, arXiv:cond-mat/0403409), while its gaps are usually too narrow, and its spin splittings have had only one test against measurement (Sakano et al., arXiv:1205.3005)."}, "notes": ["The bands, and so the gap, were made self-consistent with spin–orbit coupling, with no atom moved.", "The crystal has an inversion, which with time reversal keeps every level twofold, so no band's spins are split.", "Coordinates of k are in the reciprocal axes of the conventional cell.", "The remaining notes are on the crystal's structure and ground state.", "Without spin–orbit coupling, the gap in r²SCAN+rVV10 of a compound of Pb, Bi or Po can be far wider than the real one, as it is in PbTe and Bi₂Te₃.", "With spin–orbit coupling a gap in r²SCAN+rVV10 is usually too narrow, so it needn't be nearer the real one than the gap without."], "values": {"r²SCAN_gap_without_the_coupling_eV": 2.13, "r²SCAN_gap_with_the_coupling_eV": 1.76, "valence_top_at": "near k = (0.21, 0.17, 0.21)", "conduction_bottom_at": "zone-boundary point k = (0.5, 0, −1)", "valence_spin_splitting_meV": 0, "valence_spin_splitting_coefficient_α_eV_Å": 0, "conduction_spin_splitting_meV": 0, "conduction_spin_splitting_coefficient_α_eV_Å": 0}, "measured": ["Measured on CsBiGeS4 (monoclinic): band gap 2.28 eV."], "structure": {"cell": {"a": 6.543, "b": 6.847, "c": 18.995, "beta": 111.41}, "sites": [["Cs", "4e", 0.2103, 0.2523, 0.4667], ["Bi", "4e", 0.3166, 0.7054, 0.2766], ["Ge", "4e", 0.1228, 0.2267, 0.6621], ["S", "4e", 0.1471, 0.1689, 0.7806], ["S", "4e", 0.2267, 0.7547, 0.4096], ["S", "4e", 0.3127, 0.5157, 0.1402], ["S", "4e", 0.3007, 0.008, 0.1496]], "relaxed_in": "r²SCAN+rVV10", "starting_structure": "a measured one from the Crystallography Open Database"}, "ground_state": {"method": "r²SCAN+rVV10", "program": "dft", "energy_above_hull_meV_per_atom": 0, "magnetic_order": "none"}, "notes_on_the_results": {"notes": ["Without the coupling, neither edge is a threefold level that lies clear of the other bands, so no split-off energy is given."]}, "run_times": {"this_property": ["r²SCAN single point (28 atoms, 12 k-points): 18 s on 4 vCPUs (Intel Xeon).", "r²SCAN single point (28 atoms, 60 k-points): 11 s on 16 vCPUs (AMD EPYC).", "r²SCAN single point with band energies, 2 runs (28 atoms, 12 k-points): 23 s (bands at 27 k-points) and 27 s (bands at 58 k-points) on 16 vCPUs.", "r²SCAN+SOC single point with band energies (28 atoms, 12 k-points, with a search for the band edges over many further k-points): 33 s on 16 vCPUs (AMD EPYC).", "Together these used 26 vCPU-minutes."]}}